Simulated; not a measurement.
{"formula": "Ag2HgSnSe3S", "space_group": "Cm", "property": "refractive index and optical absorption", "method": {"name": "r²SCAN+rVV10 by independent particles, moved to HSE06's gap, without excitons, local fields, phonons or spin–orbit coupling", "program": "dft"}, "notes": ["The remaining notes are on the crystal's structure and ground state.", "The ground state's two gaps alone don't show whether spin–orbit coupling has inverted the bands.", "r²SCAN+rVV10 puts Cu's and Ag's filled d levels too high, so such a compound's gap is typically 0.6 to 1.1 eV too narrow, and can close."], "caution": "Some of these results are doubtful; see the notes after them.", "values": {"refractive_index_at_589_nm": null, "onset_of_direct_absorption_at_1_per_μm_eV": null}, "structure": {"cell": {"a": 8.327, "b": 8.425, "c": 7.347, "beta": 124.24}, "sites": [["Ag", "4b", 0, 0.2289, 0], ["Hg", "2a", 0.5323, 0, 0.483], ["Sn", "2a", 1.0214, 0, 0.4844], ["Se", "2a", 0.6492, 0, 0.2161], ["Se", "4b", 0.1242, 0.242, 0.7357], ["S", "2a", 0.1463, 0, 0.2558]], "relaxed_in": "r²SCAN+rVV10", "starting_structure": "a calculated one from the Open Quantum Materials Database"}, "ground_state": {"method": "r²SCAN+rVV10", "program": "dft", "energy_above_hull_meV_per_atom": 24, "magnetic_order": "none"}, "notes_on_the_results": {"notes": ["The unshifted direct gap is under 0.15 eV. The dipoles grow as one over that gap, and a shift doesn't shrink them, so the absorption near the edge can be far too high. So none of the figures in these notes is given as a value.", "Optical spectrum by independent particles, in the DFT code with r²SCAN+rVV10, without excitons, local fields, phonons or spin–orbit coupling. Every transition is moved up by 0.48 eV, which makes the least direct gap 0.61 eV, as in HSE06. That is also its band gap.", "The transition across r²SCAN+rVV10's least direct gap, at Γ, is weak: its Kane energy 2|p|²/m is 0.99 eV, as a mean over polarisations. The first one at that point whose mean Kane energy is 1 eV or more lies 0.10 eV higher.", "Averaged over polarisations, absorption reaches 1 per μm (10⁴ cm⁻¹) at 0.63 eV, which is 0.02 eV above the band gap of 0.61 eV, and 10 per μm at 1.80 eV. At 589 nm (2.10 eV) it is 16 per μm.", "Some polarisation reaches 1 per μm at 0.61 eV, and at 0.76 eV all of them do, a spread of 0.16 eV.", "Up to 8 eV, the mean ε₂ has peaks of 5.2 at 2.5 eV, 7.0 at 5.3 eV and 7.1 at 6.7 eV.", "With the ions held, the mean permittivity is 9.63 in the static limit, for a long-wave index of 3.10 and a birefringence of 0.152. At 589 nm the mean refractive index is 3.11 (2.97 along b, 3.02 at 15° from a and 3.34 at 19° from c), with a birefringence of 0.373. That photon's energy lies above the direct gap, so the index there is the real part of a complex one, and can change fast with the wavelength. The mean index doesn't rise from 656 nm to 486, where it is 3.10 and 2.83, so it has no Abbe number.", "Sunlight (AM1.5G) offers 62.0 mA/cm² above the band gap of 0.61 eV, of which a film 500 nm thick on a mirror, with no reflection at its front, absorbs 61.1. With only the radiative loss of a perfect absorber with that gap, the film's efficiency would be 18.9%.", "The shift exceeds the gap that it corrects, so the strength of the absorption near the edge is uncertain. If p, d or f levels of Hg form a band edge, spin–orbit coupling mixes them, which can brighten a weak or forbidden transition, though not one that parity forbids, and can shrink the spread between polarisations."], "on_the_method": {"known_error": "Our tests don't cover a spectrum that fails its checks."}}, "run_times": {"this_property": ["HSE06 single point with band energies, 2 runs (8 atoms, 75 k-points): 85 s (bands at 5 k-points) and 2.0 min (bands at 1 k-point) on 16 vCPUs.", "HSE06 single point (8 atoms, 75 k-points): 2.0 min on 16 vCPUs (Intel Xeon).", "r²SCAN+rVV10 single point with independent-particle optics, 2 runs (8 atoms, 147 k-points): 28 s (1 k-point for the optics, 11 empty bands) and 14 min (39 empty bands) on 4 vCPUs (AMD EPYC).", "Together these used 2.4 vCPU-hours."]}}